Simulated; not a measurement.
{"formula": "Sc3Mg2In3", "space_group": "Immm", "property": "plasma frequency and Fermi velocity", "method": {"name": "r²SCAN", "program": "The DFT code and BoltzTraP2 26.3.1", "known_error": "In our tests on 28 metals, its plasma frequencies missed the measured ones by 13% in the median and were mostly too high, most of all in the magnets Fe and FeSn, at 1.7 and 2.6 times the measured."}, "notes": ["BoltzTraP2 interpolated the bands from 3818 irreducible k-points. The sums over the Fermi surface are at 300 K, without spin–orbit coupling, averaged over magnetic domains. The plasma frequency is Drude's, unscreened. All electrons are taken to have one mean free path λ, which isn't calculated. Correlations that make electrons heavier are left out.", "These are the figures of the magnetic order that is given, and can change much with that order.", "The remaining notes are on the crystal's structure and ground state.", "r²SCAN can give a metal moments that are too large, or that the real one lacks, and can choose the wrong order."], "values": {"plasma_frequency_eV": 2.73, "rms_fermi_velocity_1e5_m_per_s": 3.48, "resistivity_times_mean_free_path_1e-16_ohm_m2": 24.3, "lowest_plasma_frequency_eV": 2.5, "highest_plasma_frequency_eV": 3.12, "resistivity_times_mean_free_path_along_best_axis_1e-16_ohm_m2": 18.1, "resistivity_times_mean_free_path_along_worst_axis_1e-16_ohm_m2": 29.7}, "structure": {"cell": {"a": 4.403, "b": 4.553, "c": 17.92}, "sites": [["Sc", "2a", 0, 0, 0], ["Sc", "4j", 0.5, 0, 0.3801], ["Mg", "4i", 0, 0, 0.2481], ["In", "2c", 0.5, 0.5, 0], ["In", "4j", 0.5, 0, 0.1329]], "relaxed_in": "r²SCAN", "starting_structure": "a calculated one from the Alexandria database"}, "ground_state": {"method": "r²SCAN", "program": "dft", "energy_above_hull_meV_per_atom": 84, "magnetic_order": "antiferromagnetic"}, "notes_on_the_results": {"notes": ["The plasma frequency is 3.12 eV along b, 2.54 along a and 2.50 along c, with a root mean square of 2.73. On their own k-mesh, these sums have 0.53 states per eV and atom at the Fermi level.", "The resistivity times λ is 18.1 × 10⁻¹⁶ Ω m² along b, 28.9 along a and 29.7 along c, with a harmonic mean of 24.3."]}, "run_times": {"this_property": ["r²SCAN single point with band energies, 14 runs (16 atoms, 288 k-points, spin-polarised): from 48 s (bands at 69 k-points) to 2.7 min (bands at 320 k-points) on 16 vCPUs, summing to 21 min.", "BoltzTraP2, band interpolation and Boltzmann transport, 4 runs (16 atoms, 20 bands): from 3 s (69 irreducible k-points) to 9 s (1,171 irreducible k-points) on 4 vCPUs (AMD EPYC), summing to 19 s.", "BoltzTraP2, band interpolation and Boltzmann transport (16 atoms, 20 bands, 3,818 irreducible k-points): 39 s on 32 vCPUs (Intel Xeon).", "Together these used 6.1 vCPU-hours."]}}